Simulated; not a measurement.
{"formula": "W3Mo", "space_group": "P4/mmm", "property": "core-level binding energy in X-ray photoemission", "of": {"line": "Mo 3d5/2"}, "method": {"name": "HSE06 without the valence electrons' spin–orbit coupling, with a core electron lifted to the Fermi level on one atom in a supercell of 32 atoms, and the valence electrons relaxed (ΔSCF)", "program": "dft", "known_error": "In our tests without moments, this calculation in HSE06 put 15 measured lines of elements past Ti too low by 0.4 to 2.8 eV, so only differences between one element's crystals should be set against measurements."}, "notes": ["The energies are the calculation's own, with no measured line to set their scale. In the supercell, the DFT code's search for a lower state of the electrons was off. Satellites, vibrations and surfaces are left out."], "structure": {"cell": {"a": 4.475, "c": 3.164}, "sites": [["W", "1a", 0, 0, 0], ["W", "2e", 0, 0.5, 0.5], ["Mo", "1c", 0.5, 0.5, 0]], "relaxed_in": "r²SCAN", "starting_structure": "a calculated one from the Alexandria database"}, "values": {"binding_energy_from_the_fermi_level_eV": 226.9, "counted_from": "the Fermi level"}, "ground_state": {"method": "r²SCAN", "program": "dft", "energy_above_hull_meV_per_atom": 3, "magnetic_order": "none"}, "notes_on_the_results": {"notes": ["The same calculation in plain r²SCAN gives 228.44 eV. Part of that difference is the core's own, and alike in all of the element's crystals."]}, "run_times": {"this_property": ["HSE06 single point (4 atoms, 600 k-points): 17 s on 16 vCPUs (AMD EPYC).", "HSE06 ΔSCF core-level binding energy from a ground state and a spin-polarised core-hole run (32 atoms, 75 k-points): 15 min on 32 vCPUs (AMD EPYC).", "r²SCAN single point (4 atoms, 600 k-points): 6 s on 4 vCPUs (AMD EPYC).", "r²SCAN ΔSCF core-level binding energy from a ground state and a spin-polarised core-hole run (32 atoms, 75 k-points): 47 s on 16 vCPUs (AMD EPYC).", "Together these used 8.0 vCPU-hours."]}}